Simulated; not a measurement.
{"formula": "Y4Pd3Ga16", "space_group": "P4/mmm", "property": "optical response and colour of a metal", "method": {"name": "r²SCAN", "program": "dft", "known_error": "In our tests on 21 metals, its reflectance near 633 nm missed the measured one by 4 percentage points in the median, but by 19 to 28 in copper, TiN and AuAl₂, and in an earlier test by 38 in VN."}, "notes": ["The spectrum is that of independent particles, without local fields or spin–orbit coupling. The free electrons' damping isn't calculated, but taken as 0.1 eV. The transitions between bands are smeared by 0.1 eV, and their lifetimes, which would smooth peaks and dips, are left out.", "A reflectance is a flat surface's at normal incidence, and the colour is that of its mirror reflection in daylight. They and ε are means over polarisations. The film is free-standing and has that mean ε, and the sunlight is AM1.5G. The sphere is far smaller than the wavelength, and a value for a range is a mean over photon energy.", "The lowest plasmon is taken as the first energy at which ε₁ rises through zero with an ε₂ under 2, or under 5 if that zero is sharp. The strongest peak of energy loss can lie far higher. Over 8 eV ε₁ often grazes zero, so the plasmon can be many eV wide, and another zero could have counted. Its energy hasn't been tested against measurement."], "structure": {"cell": {"a": 6.172, "c": 11.001}, "sites": [["Y", "4i", 0, 0.5, 0.1898], ["Pd", "1a", 0, 0, 0], ["Pd", "2e", 0, 0.5, 0.5], ["Ga", "2g", 0, 0, 0.2332], ["Ga", "2h", 0.5, 0.5, 0.2], ["Ga", "4j", 0.2907, 0.2907, 0], ["Ga", "8r", 0.2547, 0.2547, 0.3765]], "relaxed_in": "r²SCAN", "starting_structure": "a calculated one from the Alexandria database"}, "values": {"unscreened_plasma_energy_of_free_electrons_eV": 3.69, "least_unscreened_plasma_energy_over_polarisations_eV": 2.45, "polarisation_of_plasmon_and_onset": "across c", "lowest_plasmon_eV": 14.18, "interband_onset_eV": null, "reflectance_percent": {"450 nm": 63, "550 nm": 63, "633 nm": 64, "650 nm": 64}, "permittivity_at_633_nm": {"ε1": -4.7, "ε2": 32}, "interband_ε2": {"0.5 eV": 47, "0.75 eV": 40, "1 eV": 43, "1.25 eV": 42, "1.5 eV": 42, "2 eV": 31, "3 eV": 19, "5 eV": 8.5}, "plasmonic_quality_−ε1/ε2_at_633_nm": 0.15, "colour_CIELAB": {"L*": 83, "a*": 1, "b*": 0, "C*": 1}, "sunlight_absorbed_by_an_opaque_piece_percent": 36, "daylight_through_a_10_nm_film_percent": 15, "width_of_hyperbolic_range_eV": 0.0, "absorption_of_a_small_sphere_in_water_um2_per_um3": {"400 to 700 nm": 11, "700 to 1350 nm": 3.2}, "mean_interband_ε2_from_800_to_2500_nm": 42}, "ground_state": {"method": "r²SCAN", "program": "dft", "energy_above_hull_meV_per_atom": 0, "magnetic_order": "none"}, "notes_on_the_results": {"notes": ["The free electrons' plasma energy is 3.69 eV (4.2 across c and 2.5 along c). The plasmon is given for light polarised across c, where the crystal conducts best. That polarisation's ε₁ first rises through zero at 0.73 eV, but with an ε₂ of 44 that is too damped to count as a plasmon. The lowest zero that is sharp, or has little loss, is the plasmon at 14.18 eV.", "For light polarised across c, the ε₂ of the transitions between bands is already over 1 at 0.3 eV, the lowest energy that is looked at, so no onset is given. A clear window, in which it stays under 1 just above the plasmon, is looked for only where the plasmon lies under 5 eV.", "At 633 nm, by axis, ε is −7.5 + 31i across c and 1.0 + 34i along c. Depending on the polarisation, it reflects 65% across c and 61% along c, a contrast of 3 points by the unrounded values.", "The absorption of a small sphere of it in water has no strong, clear peak between 0.5 and 5 eV, but rises to 63 μm² per μm³ by 5 eV. The sphere's plasmon needs ε₁ near −3.5 and a small ε₂.", "From 1.54 eV to 2.29 eV, ε₁ is negative for one polarisation and positive for another, and that is the widest of several such stretches. But to count as hyperbolic it has to be larger in size than ε₂ in both, and no such range is 0.05 eV wide. Within that stretch it comes nearest at 1.69 eV, where ε is −5.1 + 39i across c and 5.4 + 42i along c."]}, "run_times": {"this_property": ["r²SCAN single point with independent-particle optics (23 atoms, 150 k-points, 75-point k-mesh for the optics, 313 bands, k·p interpolation between the k-points): 7.2 min on 4 vCPUs (Intel Xeon)."]}}